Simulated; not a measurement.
{"formula": "Pd9Pt2Ag", "space_group": "P4/mmm", "property": "orbital make-up of the electronic states", "method": {"name": "r²SCAN, with Löwdin's projections of the states", "program": "our DFT code", "known_error": "In our tests on 61 crystals, our DFT code and VASP agreed within 0.05 eV on a centre and 1 point on a share nine times in ten, but another choice of orbitals often changes a share by 10 to 60% of itself, and typically moves a centre by 0.1 eV, or by 0.3 for an early metal's d and 0.7 for a metal's p."}, "notes": ["Our DFT code projects the states on free atoms' orbitals, made orthogonal by Löwdin's method, and our own script averages over energy, so counts and shares are approximate.", "A shell's centre is the mean energy of the middle 80% of its filled states, over all its element's atoms, and its marks are the means around their 10% and 90% points. Its count includes its share of the bonds, so a formally empty shell has one too.", "Energies are from the Fermi level, and states are counted down to −12 eV. A shell may have gaps between its marks, so its centre is a mean and needn't be a level. Weight in a distant band can pull a mark far out, and the centre too.", "Densities of states are of both spins, and are converged to about 5%, except beside narrow peaks and in dips. Those at the Fermi level are averaged over about 0.1 eV, so beside a steep edge they take in its tail.", "The rest of the states lies in shells that aren't named, such as most elements' outer s, or in no orbital, as between the atoms. Most metals' empty p shells aren't projected on, so their neighbours' counts and shares take in part of that weight.", "These states are calculated without spin–orbit coupling, which would split Pt 5d.", "The remaining notes are on the crystal's structure and ground state.", "The magnetic orders were compared without spin–orbit coupling, which is strong on Pt, and can change which is lowest."], "caution": "The crystal's structure or ground state is in some doubt; see the notes after the results.", "values": {"filled_shells": {"Pd 4d": {"electrons_per_atom": 9.3, "centre_eV": -2.54, "lower_mark_eV": -4.8, "upper_mark_eV": -0.5}, "Pt 5d": {"electrons_per_atom": 9.0, "centre_eV": -2.93, "lower_mark_eV": -5.1, "upper_mark_eV": -0.5}, "Ag 4d": {"electrons_per_atom": 9.8, "centre_eV": -4.2, "lower_mark_eV": -5.3, "upper_mark_eV": -1.8}}, "states_at_the_fermi_level_per_eV_per_atom": 1.37, "mean_states_per_eV_per_atom_in_ranges_from_the_fermi_level": {"−1.5 to 0 eV": 1.71, "−0.3 to 0 eV": 1.61, "0 to 0.3 eV": 1.01, "0 to 1.5 eV": 0.45}, "shares_at_the_fermi_level_percent": {"Pd 4d": 74, "Pt 5d": 19, "Ag 4d": 1, "the rest": 6}, "states_at_the_fermi_level_per_eV_per_atom_of_its_element": {"Pd 4d": 1.34, "Pt 5d": 1.59, "Ag 4d": 0.16}}, "structure": {"cell": {"a": 3.918, "c": 11.854}, "sites": [["Pd", "1a", 0, 0, 0], ["Pd", "2e", 0, 0.5, 0.5], ["Pd", "2g", 0, 0, 0.334], ["Pd", "4i", 0, 0.5, 0.1695], ["Pt", "2h", 0.5, 0.5, 0.3359], ["Ag", "1c", 0.5, 0.5, 0]], "relaxed_in": "r²SCAN", "starting_structure": "a calculated one from the Alexandria database"}, "ground_state": {"method": "r²SCAN", "program": "our DFT code", "energy_above_hull_meV_per_atom": 15, "magnetic_order": "ferromagnetic", "kind_of_order_is_decided_in_this_method": false}, "notes_on_the_results": {"notes": ["Within 1.5 eV of the Fermi level the density of states, per eV and atom and averaged over about 0.1 eV, is highest (1.99) at −0.40 eV. Within 1.5 eV of the Fermi level it is lowest (0.20) at +0.90 eV.", "The remaining notes are on the crystal's structure and ground state.", "The magnetic order is undecided, since the lowest states are too close to rank with confidence. DFT often gives a metal weak moments that the real one lacks, so this one's may not be real.", "Spin–orbit coupling takes the ground state's largest spin moment from 0.46 to 0.22 μB."]}, "run_times": {"this_property": ["Our DFT code, r²SCAN single point with density of states, 2 runs (12 atoms, 1,734-point k-mesh for the density of states, spin-polarised): 49 s (243 k-points) and 92 s (980 k-points) on 16 vCPUs (AMD EPYC)."]}}